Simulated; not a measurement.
{"formula": "C12H8N4Nd2O14", "space_group": "C2/c", "property": "Bader charges", "method": {"name": "r²SCAN+rVV10, with Bader's analysis of the density", "program": "our DFT code", "known_error": "In our tests on ten compounds of lanthanides with 4f in the core, our DFT code's charge on the lanthanide was 0.03 to 0.08 e higher than VASP's, and no other element's differed by more."}, "notes": ["Sites are numbered by element in the order of the structure's list, and are given only where an element's atoms differ by 0.05 e or more.", "A Bader charge is not an oxidation state: in a salt it's usually smaller, and in an alloy it also counts how the atoms share the space.", "Our own script averages the atoms' charges, and gives any maximum of the density on a bond between two like atoms of a non-metal or metalloid to those atoms.", "The remaining notes are on the crystal's structure and ground state.", "Nd is calculated as trivalent, with its 4f electrons held in the core, so their moment and levels are left out. Its PAW file is pslibrary's, regenerated with an added f projector that was set by agreement with VASP.", "The gap in r²SCAN+rVV10 is usually too narrow, but the 4f levels that are left out, above all Pr's and Tb's, can really lie inside a wide gap, and make the real one narrower still."], "values": {"mean_charges_e": {"Nd": 2.37, "C": 1.22, "O": -1.28, "N": -1.32, "H": 0.49}, "charges_of_unlike_sites_e": {"C1": 1.75, "C2": 1.11, "C3": 0.42, "C4": 0.46, "C5": 1.8, "C6": 1.76, "H1": 0.15, "H2": 0.54, "H3": 0.64, "H4": 0.63}, "mean_basin_volumes_Å3": {"Nd": 16.0, "C": 7.2, "O": 16.4, "N": 14.6, "H": 3.0}}, "structure": {"cell": {"a": 21.201, "b": 6.784, "c": 13.192, "beta": 104.23}, "sites": [["Nd", "8f", 0.1496, 0.0675, 0.1174], ["C", "8f", 0.0032, 0.0721, 0.9556], ["C", "8f", 0.0895, 0.471, 0.2631], ["C", "8f", 0.1323, 0.3854, 0.4265], ["C", "8f", 0.1383, 0.2331, 0.3593], ["C", "8f", 0.1571, 0.422, 0.54], ["C", "8f", 0.1697, 0.0375, 0.3775], ["O", "8f", 0.0469, 0.1087, 0.6143], ["O", "8f", 0.0592, 0.1409, 0.9626], ["O", "8f", 0.159, 0.4019, 0.0694], ["O", "8f", 0.1714, 0.0584, 0.7953], ["O", "8f", 0.1753, 0.2798, 0.6018], ["O", "8f", 0.1928, 0.0277, 0.9674], ["O", "8f", 0.2355, 0.3921, 0.8039], ["N", "8f", 0.1009, 0.4673, 0.8627], ["N", "8f", 0.1117, 0.29, 0.2578], ["H", "8f", 0.0663, 0.4366, 0.6979], ["H", "8f", 0.0871, 0.3353, 0.889], ["H", "8f", 0.2137, 0.2728, 0.8216], ["H", "8f", 0.2183, 0.3963, 0.728]], "relaxed_in": "r²SCAN+rVV10", "starting_structure": "a measured one from the Crystallography Open Database"}, "ground_state": {"method": "r²SCAN+rVV10", "program": "our DFT code", "energy_above_hull_meV_per_atom": 116, "magnetic_order_without_4f_moments": "none"}, "notes_on_the_results": {"notes": ["The basins leave out 7% of the cell, where the density is under 0.001 electrons per bohr³."]}, "run_times": {"this_property": ["Our DFT code, r²SCAN+rVV10 single point with Bader charges (80 atoms, 60 k-points): 79 s on 16 vCPUs (AMD EPYC)."]}}